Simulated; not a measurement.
{"formula": "Ni3(PO4)2", "space_group": "Cmce", "property": "Bader charges", "method": {"name": "r²SCAN+U (U = 2.4 eV on Ni), with Bader's analysis of the density", "program": "our DFT code", "known_error": "In our tests on over 100 crystals, our DFT code's and VASP's mean charges of an element differed by 0.01 e in the median, and by about 0.3 e at most, in perchlorates, where our DFT code's match a calculation with all the electrons."}, "notes": ["A Bader charge is not an oxidation state: in a salt it's usually smaller, and in an alloy it also counts how the atoms share the space.", "Our own script averages the atoms' charges, and gives any maximum of the density on a bond between two like atoms of a non-metal or metalloid to those atoms.", "The remaining notes are on the crystal's structure and ground state.", "In our tests on oxides of divalent Mn or Ni, the gap in r²SCAN with a U was mostly too narrow, by up to 1.8 eV.", "r²SCAN+U can choose the wrong magnetic order, or give one to a crystal that really has none."], "caution": "The crystal's structure or ground state is in some doubt; see the notes after the results.", "values": {"mean_charges_e": {"Ni": 1.41, "P": 3.86, "O": -1.49}, "mean_basin_volumes_Å3": {"Ni": 8.5, "P": 2.8, "O": 11.8}}, "structure": {"cell": {"a": 5.801, "b": 10.952, "c": 7.917}, "sites": [["Ni", "4a", 0, 0, 0], ["Ni", "8e", 0.25, 0.135, 0.25], ["P", "8f", 0, 0.1236, 0.6166], ["O", "8f", 0, 0.0098, 0.7421], ["O", "8f", 0, 0.2407, 0.7241], ["O", "16g", 0.2194, 0.1202, 0.5079]], "relaxed_in": "r²SCAN+U (U = 2.4 eV on Ni)", "starting_structure": "a calculated one from the Alexandria database"}, "ground_state": {"method": "r²SCAN+U", "program": "our DFT code", "energy_above_hull_meV_per_atom": 23, "magnetic_order": "ferrimagnetic", "kind_of_order_is_decided_in_this_method": false}, "notes_on_the_results": {"notes": ["The remaining notes are on the crystal's structure and ground state.", "The crystal lies 23 meV per atom above another structure of this formula, a measured one (COD 9005770) in space group P2_1/c.", "The magnetic order is undecided, since the lowest states are too close to rank with confidence.", "The gap depends on the order: in r²SCAN+U and on the same k-points, another state, with opposed spins and no net moment, has a gap that is 0.07 eV narrower."]}, "run_times": {"this_property": ["Our DFT code, r²SCAN+U single point with Bader charges (26 atoms, 160 k-points, spin-polarised): 1.9 min on 16 vCPUs (Intel Xeon)."]}}